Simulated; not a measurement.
{"material": "amorphous SiO₂/largely crystalline HfO₂ with an oxide layer of Li", "family": "dipole layers between amorphous silica and largely crystalline hafnia", "design": {"dopant": "Li", "codopant": null, "share": 50}, "added_cations_1e14_per_cm2": {"Li": 7.26}, "method": "Learned potentials made this structure. NEP89 quenched the two films, and PET-MAD relaxed them, and then, with every mass set to 25 u, melted the middle of the stack at 5000 K, held it at 3200 K for 4.5 ps, cooled it to 1400 K in 9 ps and then to 100 K, and relaxed it. r²SCAN at 500 eV (PAW, Γ point, dipole correction) then relaxed it for up to 12 steps, towards 0.12 eV/Å. Atoms tagged 0 stayed where the potentials put them, and those tagged 2 moved as one body. The undoped stacks' and crystalline oxides' values were calculated beforehand in the DFT code, with the same PAW files. A threshold shift is the vacuum step of a blank, which is the same stack with a layer of HfO₂, less this stack's.", "check_against_measurements": "This method missed its check: for six elements, differences between mean shifts were 0.32 V off, where 0.25 was allowed and predicting no change gives 0.44. That supports a large change's direction, and not its size. The other quantities are unchecked. No measured shift was compared for Li.", "limits": "There is no silicon channel, gate metal or fixed charge, and the layer was put at the interface by hand. The potentials have no explicit long-range electrostatics. PET-MAD's energies favour large dipoles more than r²SCAN's do, so it probably exaggerates differences between layers. The slab's free faces can set its gap. The melt's height is fixed by an assumed volume for each oxide, which the added thickness mostly repeats.", "note": "This is one small glass. Its step scatters from glass to glass by 0.6 to 1.2 V, depending on the layer, so only the mean of many is a prediction. A state's shares are as the DFT code divides it among the atoms, and another division would give other shares.", "zero_of_the_shifts": "The blank only adds HfO₂ to HfO₂, which should shift nothing, yet its vacuum step lies 0.26 ± 0.05 V from that of the stack with no layer, for an unknown cause. So the zero of these shifts is unsure by about that much, and those from the blank were mostly more negative than the measured ones.", "threshold_shift_of_all_cells_V": {"mean": -0.852, "standard_error": 0.079, "cells": 126, "mean_from_the_stack_with_no_layer": -0.586}, "r2SCAN": {"vacuum_step_hafnia_less_silica_eV": -1.264, "slab_gap_eV": 3.811, "highest_filled_state_shares": {"O": 0.93, "Si": 0.04, "Hf": 0.0, "Li": 0.03}, "lowest_empty_state_shares": {"O": 0.39, "Si": 0.0, "Hf": 0.61, "Li": 0.0}, "threshold_shift_V": -0.236, "largest_force_left_eV_per_angstrom": 0.07, "dopants": {"Li": {"effective_coordination_number": 2.83, "oxygen_bond_angstrom": 1.901, "share_of_its_oxygens_on_Si": 0.61, "share_of_its_oxygens_on_Hf": 0.44}}, "Si_O_Si_bridges": 39, "oxygens_on_one_Si": 18, "O_O_bonds": 0}, "structure_from_the_learned_potentials": {"cell_angstrom": [10.5, 10.5, 28.0], "elements": "O Si O O O O Si O O O Si O O O Si O O Si O Si O Si O O O Si O Si Si O Si Si O O O O Si O O O O O Si O O O O O Si Si Si Si O O O O O O O O Si O O Si Si Si O O Si O Si O O Hf O Hf Hf Hf Hf O Hf O Hf Hf O O Hf O Hf O Hf O Hf O O Hf O O O Hf O Hf O O O O O O O O O O Hf O O O O O O O O O O O Hf Hf Hf O Hf O O Hf O O O O Hf O Hf O Hf O O O Li Li Li Li O Li O Li Li O Li O", "tags": "010100001001101001000101011101000010001111011110110101011011111010010011112211221221121212112222111112212221122121222111122212211112121112222121111111111111", "positions_angstrom": [[2.121, 7.28, 5.487], [8.025, 7.111, 11.264], [10.264, 1.556, 8.222], [1.296, 0.34, 15.225], [2.691, 8.242, 7.977], [8.355, 8.876, 7.042], [4.831, 10.38, 6.371], [0.05, 10.174, 6.262], [3.779, 7.218, 18.045], [6.27, 8.581, 8.61], [0.687, 0.964, 6.999], [3.214, 5.831, 13.158], [1.323, 2.298, 10.214], [10.127, 7.461, 5.858], [3.041, 7.011, 14.303], [0.096, 8.623, 8.274], [5.405, 4.219, 6.637], [5.801, 5.208, 10.374], [1.073, 3.748, 7.827], [0.381, 2.865, 8.982], [3.674, 9.359, 5.793], [9.742, 0.055, 12.483], [3.021, 3.514, 5.964], [7.054, 4.156, 10.336], [0.8, 4.905, 5.503], [2.716, 0.554, 15.981], [2.62, 4.468, 17.096], [6.746, 0.648, 12.798], [0.868, 6.426, 6.071], [2.671, 0.787, 12.309], [1.425, 3.586, 6.252], [3.498, 0.993, 8.594], [4.831, 1.484, 5.897], [4.603, 10.494, 7.963], [8.94, 5.771, 11.152], [6.742, 6.724, 6.88], [9.913, 8.779, 6.812], [4.023, 2.496, 8.196], [3.556, 0.85, 10.123], [2.296, 3.411, 12.302], [7.69, 4.477, 14.722], [8.073, 7.738, 12.769], [6.857, 8.356, 7.124], [4.524, 4.659, 11.219], [9.208, 2.269, 14.671], [9.642, 3.614, 9.776], [6.264, 9.941, 13.74], [1.055, 6.288, 7.69], [3.626, 4.364, 12.574], [8.646, 8.257, 14.196], [1.317, 7.613, 8.58], [8.604, 4.218, 10.879], [0.813, 2.128, 5.849], [8.65, 3.482, 12.332], [2.126, 0.716, 7.741], [5.448, 0.938, 11.853], [3.685, 1.195, 14.869], [6.137, 9.443, 6.128], [0.195, 9.508, 11.811], [1.406, 7.458, 10.132], [4.014, 0.196, 11.512], [8.494, 8.208, 10.267], [4.17, 9.129, 11.336], [5.452, 5.758, 7.25], [8.199, 3.213, 13.868], [3.242, 7.932, 6.459], [4.287, 6.706, 6.644], [6.406, 6.583, 11.113], [4.372, 2.923, 6.653], [5.309, 5.519, 8.857], [1.608, 1.997, 11.817], [8.182, 0.47, 12.013], [9.307, 9.793, 16.655], [5.221, 2.378, 15.016], [2.628, 3.42, 20.492], [4.378, 4.834, 20.977], [4.242, 5.799, 16.792], [9.584, 8.827, 18.311], [4.377, 10.082, 20.991], [6.132, 5.946, 20.697], [6.18, 3.695, 18.276], [9.626, 3.416, 20.496], [0.877, 4.832, 20.977], [0.968, 5.715, 17.117], [0.198, 1.453, 12.511], [2.627, 0.694, 20.695], [9.45, 3.446, 18.343], [4.376, 8.708, 22.463], [2.612, 8.868, 18.322], [7.874, 3.459, 22.45], [5.579, 9.14, 15.543], [7.551, 2.244, 18.03], [9.628, 2.166, 22.079], [2.627, 8.668, 20.507], [4.374, 3.462, 22.448], [0.879, 10.08, 20.991], [3.312, 9.594, 16.446], [7.861, 4.715, 18.904], [8.633, 7.183, 17.718], [10.003, 0.887, 15.846], [4.542, 3.628, 13.659], [7.88, 4.832, 20.981], [0.877, 6.266, 22.508], [6.294, 5.788, 17.082], [4.378, 1.023, 22.508], [6.125, 3.422, 20.493], [6.125, 8.67, 20.508], [5.073, 3.663, 16.474], [7.925, 10.023, 18.934], [0.878, 1.022, 22.509], [0.88, 3.461, 22.448], [9.314, 9.813, 13.991], [2.628, 7.413, 22.087], [4.347, 9.929, 18.932], [7.883, 6.266, 22.511], [9.627, 0.689, 20.7], [6.13, 0.694, 20.697], [10.312, 1.995, 17.409], [9.557, 7.114, 14.905], [6.105, 8.963, 17.37], [0.728, 4.518, 18.815], [9.629, 5.944, 20.693], [9.626, 8.666, 20.506], [4.378, 6.267, 22.507], [6.198, 0.382, 18.167], [7.876, 10.08, 20.993], [6.128, 2.17, 22.078], [5.935, 0.693, 16.169], [3.086, 3.013, 18.427], [7.32, 8.024, 15.185], [2.314, 6.35, 15.621], [2.628, 2.171, 22.077], [0.898, 9.857, 18.858], [2.626, 5.946, 20.692], [0.946, 7.511, 17.917], [9.672, 4.839, 16.738], [8.137, 6.129, 16.05], [7.878, 1.021, 22.513], [9.629, 7.412, 22.087], [0.878, 8.708, 22.463], [6.13, 7.415, 22.088], [4.411, 4.667, 18.845], [7.873, 8.706, 22.464], [2.54, 1.515, 17.267], [4.588, 8.743, 9.313], [2.029, 8.166, 11.701], [5.357, 7.96, 12.113], [5.282, 8.21, 18.821], [4.54, 7.262, 15.084], [1.689, 9.926, 13.489], [6.882, 2.078, 13.698], [7.195, 6.536, 18.657], [10.295, 8.477, 10.369], [2.47, 8.288, 13.599], [7.589, 9.456, 9.449], [4.876, 2.072, 18.57]]}, "structure_after_r2SCAN": {"cell_angstrom": [10.5, 10.5, 28.0], "elements": "O Si O O O O Si O O O Si O O O Si O O Si O Si O Si O O O Si O Si Si O Si Si O O O O Si O O O O O Si O O O O O Si Si Si Si O O O O O O O O Si O O Si Si Si O O Si O Si O O Hf O Hf Hf Hf Hf O Hf O Hf Hf O O Hf O Hf O Hf O Hf O O Hf O O O Hf O Hf O O O O O O O O O O Hf O O O O O O O O O O O Hf Hf Hf O Hf O O Hf O O O O Hf O Hf O Hf O O O Li Li Li Li O Li O Li Li O Li O", "tags": "010100001001101001000101011101000010001111011110110101011011111010010011112211221221121212112222111112212221122121222111122212211112121112222121111111111111", "positions_angstrom": [[2.121, 7.28, 5.487], [8.036, 7.12, 11.219], [10.264, 1.556, 8.222], [1.43, 0.344, 15.163], [2.691, 8.242, 7.977], [8.355, 8.876, 7.042], [4.831, 10.38, 6.371], [0.05, 10.174, 6.262], [3.968, 7.216, 17.961], [6.27, 8.581, 8.61], [0.687, 0.964, 6.999], [3.29, 5.836, 13.109], [1.334, 2.311, 10.208], [10.127, 7.461, 5.858], [3.164, 7.02, 14.249], [0.096, 8.623, 8.274], [5.405, 4.219, 6.637], [5.827, 5.201, 10.358], [1.073, 3.748, 7.827], [0.381, 2.865, 8.982], [3.674, 9.359, 5.793], [9.792, 0.08, 12.43], [3.021, 3.514, 5.964], [7.083, 4.158, 10.319], [0.8, 4.905, 5.503], [2.868, 0.546, 15.888], [2.792, 4.489, 17.039], [6.804, 0.663, 12.723], [0.868, 6.426, 6.071], [2.704, 0.791, 12.295], [1.425, 3.586, 6.252], [3.498, 0.993, 8.594], [4.831, 1.484, 5.897], [4.603, 10.494, 7.963], [8.955, 5.784, 11.139], [6.742, 6.724, 6.88], [9.913, 8.779, 6.812], [4.023, 2.496, 8.196], [3.562, 0.85, 10.118], [2.35, 3.41, 12.296], [7.777, 4.475, 14.664], [8.083, 7.781, 12.706], [6.857, 8.356, 7.124], [4.567, 4.627, 11.198], [9.268, 2.269, 14.639], [9.649, 3.632, 9.741], [6.34, 9.964, 13.681], [1.055, 6.288, 7.69], [3.681, 4.357, 12.553], [8.717, 8.276, 14.114], [1.317, 7.613, 8.58], [8.633, 4.234, 10.85], [0.813, 2.128, 5.849], [8.733, 3.48, 12.286], [2.126, 0.716, 7.741], [5.494, 0.946, 11.799], [3.848, 1.144, 14.759], [6.137, 9.443, 6.128], [0.257, 9.539, 11.761], [1.417, 7.449, 10.129], [4.047, 0.204, 11.499], [8.516, 8.202, 10.208], [4.212, 9.138, 11.315], [5.452, 5.758, 7.25], [8.278, 3.207, 13.813], [3.242, 7.932, 6.459], [4.287, 6.706, 6.644], [6.426, 6.58, 11.09], [4.372, 2.923, 6.653], [5.309, 5.519, 8.857], [1.648, 2.007, 11.802], [8.238, 0.482, 11.94], [9.505, 9.774, 16.576], [5.334, 2.374, 14.966], [2.835, 3.408, 20.409], [4.585, 4.822, 20.895], [4.411, 5.787, 16.712], [9.79, 8.813, 18.231], [4.585, 10.069, 20.908], [6.339, 5.934, 20.614], [6.379, 3.685, 18.203], [9.834, 3.404, 20.413], [1.085, 4.819, 20.895], [1.133, 5.718, 17.054], [0.238, 1.474, 12.5], [2.835, 0.682, 20.612], [9.643, 3.446, 18.253], [4.584, 8.695, 22.38], [2.801, 8.858, 18.25], [8.081, 3.446, 22.368], [5.696, 9.156, 15.492], [7.746, 2.245, 17.932], [9.836, 2.153, 21.997], [2.834, 8.656, 20.425], [4.582, 3.45, 22.366], [1.086, 10.068, 20.908], [3.462, 9.588, 16.366], [8.061, 4.717, 18.821], [8.84, 7.169, 17.622], [10.136, 0.893, 15.771], [4.598, 3.639, 13.653], [8.087, 4.82, 20.898], [1.085, 6.254, 22.426], [6.476, 5.773, 16.99], [4.586, 1.011, 22.425], [6.332, 3.41, 20.411], [6.333, 8.657, 20.425], [5.189, 3.639, 16.441], [8.132, 10.019, 18.853], [1.086, 1.01, 22.427], [1.088, 3.448, 22.366], [9.372, 9.836, 13.926], [2.835, 7.401, 22.004], [4.537, 9.92, 18.853], [8.091, 6.254, 22.428], [9.835, 0.677, 20.617], [6.337, 0.682, 20.614], [10.51, 2.0, 17.317], [9.654, 7.12, 14.76], [6.277, 8.976, 17.294], [0.907, 4.522, 18.737], [9.836, 5.932, 20.61], [9.833, 8.653, 20.423], [4.585, 6.255, 22.424], [6.388, 0.378, 18.105], [8.084, 10.067, 20.91], [6.336, 2.158, 21.995], [6.079, 0.71, 16.12], [3.298, 3.012, 18.338], [7.43, 8.04, 15.137], [2.451, 6.353, 15.561], [2.836, 2.158, 21.994], [1.098, 9.864, 18.773], [2.834, 5.934, 20.61], [1.131, 7.515, 17.853], [9.849, 4.834, 16.644], [8.299, 6.126, 15.959], [8.086, 1.008, 22.43], [9.837, 7.4, 22.004], [1.085, 8.695, 22.38], [6.337, 7.403, 22.006], [4.611, 4.663, 18.769], [8.081, 8.694, 22.382], [2.746, 1.534, 17.157], [4.595, 8.776, 9.305], [2.121, 8.156, 11.654], [5.403, 7.98, 12.112], [5.47, 8.201, 18.739], [4.672, 7.262, 15.005], [1.732, 9.893, 13.438], [6.959, 2.096, 13.615], [7.388, 6.529, 18.55], [10.321, 8.464, 10.374], [2.596, 8.305, 13.557], [7.649, 9.458, 9.366], [5.073, 2.066, 18.526]]}, "run_times": ["melt and quench of 2 cells with the learned potential PET-MAD, 64 runs (156 atoms): 1,979 to 5,468 s each on 4 vCPUs (AMD EPYC, Intel Xeon).", "r²SCAN relaxation, 126 runs (156 atoms): 79 to 797 s each on 16 vCPUs (AMD EPYC, Intel Xeon).", "HSE06 single point, 4 runs (156 atoms): 360 to 636 s each on 16 vCPUs (AMD EPYC, Intel Xeon)."]}